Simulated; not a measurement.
{"series": "Pt(CH3)2(CO)2* → Pt(CH2)(CH3)(CO)2* + H* on PtSi(011)", "what_changes": "the layer that covers the face", "about": "These values are gathered from the members' own records, and the series may have further members that aren't given here. A pair of members is compared in the methods that have both. The methods disagree on it if two put it in opposite orders, each by more than any stated margin, and it's otherwise too close to tell if one is within that margin. Signs are counted likewise. A percentage is null where the mean size is within the margin. Agreement between methods doesn't show that they're right.", "quantities": [{"quantity": "the top above the free molecule, in eV", "methods_and_checks": ["Plane-wave PAW DFT. rev-vdW-DF2 made the structures and vibrations, from starts that learned potentials proposed, and r²SCAN+rVV10, optB88-vdW and RPBE are single points on those structures. optB88-vdW is close kin to rev-vdW-DF2, so their agreement shows little. RPBE has no dispersion, so it binds large fragments too weakly, to the slab and to each other. A star marks what is adsorbed. Energies are electronic, with no zero-point energy unless they say so. PET-MAD ran with D3 dispersion. A covered cell keeps its whole layer, and no barrier to getting through that is counted. Against 15 barriers of small molecules on Ru, Rh, Ir and NiAl, derived from measurements (three are those of functionals that match molecular beams, one of them RPBE), the mean absolute error was 0.41 eV (46% of the mean size) in rev-vdW-DF2, 0.50 (55%) in r²SCAN+rVV10, 0.35 (39%) in optB88-vdW and 0.16 (18%) in RPBE. On average rev-vdW-DF2 put the 7 from the gas 0.56 eV (77%) too low, the 5 splittings on the surface 0.29 eV (31%) too low and the 3 recombinations 0.28 eV (22%) too high. In rev-vdW-DF2, 29 differences between them of over 0.2 eV (0.87 on average) were 58% off, and 86% had the right sign. So rev-vdW-DF2 missed our pass mark (0.2 eV and 25%, with differences under 50% off and 85% right in sign). RPBE met it. Trends between faces are barely tested. No measured case had a halogen, a precursor or a large ligand, or was on Mo or a silicide. That check is of clean faces. Among spectators only two values were checked, water's binding among O on Ru and CO's barrier to burning among O on Rh (with 0.44 of a layer, against the measured 0.5), and the mean absolute error was 0.18 eV (20% of the mean size) in rev-vdW-DF2, 0.33 (37%) in r²SCAN+rVV10, 0.18 (21%) in optB88-vdW and 0.27 (30%) in RPBE. These are too few for a pass."], "members": [{"member": "none", "rev-vdW-DF2": -0.69, "r²SCAN+rVV10": -1.03, "optB88-vdW": -0.68, "RPBE": 0.62}, {"member": "H*, 4 in the cell, or 2.5 a nm²", "note": "Its own record lists doubts.", "rev-vdW-DF2": 0.01, "r²SCAN+rVV10": -0.28, "optB88-vdW": 0.04, "RPBE": 1.31}, {"member": "CH3*, 6 in the cell, or 3.8 a nm²", "note": "Its own record lists doubts.", "rev-vdW-DF2": 0.1, "r²SCAN+rVV10": -0.19, "optB88-vdW": 0.09, "RPBE": 1.59}, {"member": "N(CH3)2*, 6 in the cell, or 3.8 a nm²", "note": "Its own record lists doubts.", "rev-vdW-DF2": 0.59, "r²SCAN+rVV10": 0.17, "optB88-vdW": 0.5, "RPBE": 2.62}, {"member": "Cl*, 9 in the cell, or 5.7 a nm²", "note": "Its own record lists doubts.", "rev-vdW-DF2": 1.27, "r²SCAN+rVV10": 1.24, "optB88-vdW": 1.12, "RPBE": 2.79}, {"member": "I*, 9 in the cell, or 5.7 a nm²", "note": "Its own record lists doubts.", "rev-vdW-DF2": 2.07, "r²SCAN+rVV10": 2.02, "optB88-vdW": 2.03, "RPBE": 3.94}, {"member": "Si*, 25 in the cell, or 15.8 a nm²", "note": "Its own record lists doubts.", "r²SCAN+rVV10": 0.28, "optB88-vdW": 0.2, "RPBE": 1.58}, {"member": "Pt*, 28 in the cell, or 17.7 a nm²", "note": "On the lowest proposed path DFT couldn't converge this step's saddle, so the barrier is only an estimate, which may be too high or too low. Its own record lists doubts.", "rev-vdW-DF2": -1.97, "r²SCAN+rVV10": -2.28, "optB88-vdW": -1.8, "RPBE": -0.19}]}]}